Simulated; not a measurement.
{"film": "Mo", "face": "Mo(321)", "precursor": "Mo(CH2CHCH2)Cp(CO)2", "co_reactants": ["O3", "H2"], "abbreviations": {"CpH": "cyclopentadiene, C5H6", "Cp": "cyclopentadienyl, C5H5"}, "about": "A calculated cycle of thermal atomic layer deposition (ALD), in growth on one face of the film itself, so it says nothing of nucleation on another material. Its values are calculated, and use a measurement only where they say so. The precursor and the process may never have been tried, and volatility wasn't calculated. * marks an adsorbed species, (g) a gas and (s) a solid. Formulas show which atoms are joined, and no multiple bonds.", "caveat": "In rev-vdW-DF2's tests of this slab with Cl, CO and an adatom, a finer k-mesh than the energies' moved an energy of adsorption by up to 0.02 eV (0.9%), a wider cell (where the site was the same) by 0.010 eV (0.5%), and more held layers by 0.007 eV (0.4%), where the percentages are of those energies' mean size.", "series": ["Thermal ALD on Mo(321) with O3 and then H2, in which the metal's precursor changes", "Thermal ALD on Mo(321) from Mo(CH2CHCH2)Cp(CO)2, in which the co-reactant changes", "Thermal ALD from Mo(CH2CHCH2)Cp(CO)2 and O3 and then H2, in which the film or its face changes"], "conditions": "Mo(CH2CHCH2)Cp(CO)2 at 10 Pa for 2 s, then O3 at 100 Pa for 10 s, then H2 at 100 Pa for 10 s, each followed by 5 s in vacuum.", "method": {"slab": "The slab was cut from the crystal at rev-vdW-DF2's lattice (a = 3.149 Å), and is 8.2 Å thick, with its lowest 45% of atoms held. It has narrow (110) terraces, between close-packed steps.", "dft": "Plane-wave PAW DFT in our DFT code. Each adsorbed fragment and each step was calculated alone on a slab about 11 to 14 Å wide. Learned potentials proposed poses and paths, and rev-vdW-DF2 gave the structures and the adsorbates' harmonic vibrations. r²SCAN+rVV10, optB88-vdW and RPBE are single points on those. optB88-vdW is close kin to rev-vdW-DF2, so their agreement shows little. RPBE has no dispersion, and can leave a molecule unbound on those structures, which acts as a false barrier to its landing, so its kinetics means little for bulky precursors.", "network": "The steps were listed by rule: the loss of each ligand, the scissions of small fragments, chosen transfers of H and of ligands, and the ways to volatile products. A step outside that list may be faster. A metal complex or silane that any of our cycles doses is taken only in the pose in which it lands, even where a step makes it on the face. Some have a form that is lower by 0.2 to about 2 eV, so such a step can be far too slow. A larger ligand breaks down only by the one or two routes that a rough search with the learned potential PET-MAD found easiest, and takes H in one order. That choice matters: for one Ru precursor, adding other cycles' carbon fragments cut the growth 7 to 600 times, and the precursor's own deposition thousands of times.", "rates": "Harmonic transition-state theory, on the adsorbates' own modes less a saddle's lowest, with those under 50 cm⁻¹ raised to that, and ideal gases with their full entropy. There's no tunnelling, and equivalent paths count once. Diffusion and a molecule's landing in its adsorbed state are assumed to have no barrier. An atom joins or leaves a solid, with no barrier, as a bare adatom. On a flat face a lone one usually lies well above the solid, so the last ligand may leave more easily at a real step or island. A metal atom can also do so with one of the face's O, as at a kink, and in a further run with one halogen. Either can give etching, which may or may not be real. Where DFT's layers of a compound film's own elements, or of Al or Zn, gather into islands, atoms also pass straight between those and the solids, which can speed etching as well as growth, though a step's values are a lone adatom's. Other atoms first have to leave theirs.", "simulation": "Our own mean-field rate equations, with 15 sites a nm² and nothing fitted to measurements, ran from the clean face for up to 100 cycles. Residues can go on building up for thousands, so even a growth that isn't marked as still changing may later fall, or stop. By-products never return, one with a metal, Si or B but no C or H leaves no faster than its vapour pressure in that functional allows (where it isn't also a reactant, and the calculated solids and 100 Pa of O2 can make it up; RPBE's is often many powers of ten above the others', and can give false etching), and the face keeps its structure. In a cycle, residues stay on top and block the face, and a solid that their chemical potentials favour is only noted. The precursor was also run by itself, on the steps that all its cycles on this face share, and once more with its metal's carbides, nitrides, oxides and phosphides free to grow and one atomic layer of the film within reach. Any carbon of its own can also become graphite, with no barrier, in a third such run, and in no other. In those three its own O, and its N except on a nitride, are crowded as its other fragments are. No other solid has a surface of its own, so the model can miss the growth of an oxide that ends a real window. The cycles ended sooner only where they repeated exactly, or were very slow to integrate. Any others are marked as still changing if their deposit varied by over 5% plus 0.005 atoms a nm² in the last 30, unless they swing. A swing's mean can depend on the time steps. Bare foreign adatoms that are under 1e-20 a site name no solid, unless the face also holds islands of them, or bare carbon chains.", "crowding": "A fragment's binding weakens as in DFT's layers of it, or of one with the same two or more atoms other than H, and steeply beyond the densest, which a small cell can make too sharp for a large ligand. Any other, and NH3, is raised by the layer's spreading pressure times its van der Waals footprint, and if it's volatile by at most its binding. Any attraction in DFT's layers is left out, unless single atoms gather into islands. A gas with a calculated vapour pressure counts as volatile above 1e-4 Pa, a sharp switch that can itself start or stop the growth. Only this cycle's own layers lend their curves, so another cycle on this face may crowd the same fragment differently. A molecule that may lie on top of the layer takes almost no room, so one that evaporates slowly can pile up past a layer. A metal complex's saddle is raised as its reactants are, and any other by the mean of its two sides. There are no hydrogen bonds between unlike species, so NH3 and H2O are hindered too much. In 5678 of our rev-vdW-DF2 calculations of a fragment or a saddle in a layer of another, made after this rule was chosen, the mean rise was 0.52 eV, and 0.80 eV by this rule, whose mean error was 0.50 eV (77% of the rises' mean size). 40% of those layers were of O, CO, Cl or F, and 75% on pure metals. A full layer can jam, since a step's products need their whole size in it, which can give a false lack of growth. Growth can be very sensitive to those sizes: making one residue 7% smaller cut one cycle's a hundredfold, and giving fragments that differ only in H their own sizes, in place of one, moved some onsets by over 200 K, in several functionals alike. The model also assumes that H crowds only H, that bare metal atoms crowd only each other, that a co-reactant's own O, N, halogen, Si, B, Al or Zn species crowd only each other (but for O beside a halide or oxide precursor), and that all the rest crowd each other. In DFT's layers those groups do crowd each other. The assumption stands in for a real layer's defects and for reactions on top of it, so the groups' amounts can add up to more than a real face holds. One further run has a single group. Where a layer was calculated in two cells, and its lone fragment binds more strongly in the wider one than in the narrower, that gain is left out, as is any smaller repulsion."}, "checks_against_measurements": ["This model missed our pass mark against published processes (70% of each outcome right, and temperatures within 50 K, better than guessing their median and 75% in order). So did an earlier version, whose cases guided its changes. It ran at its own doses, on flat faces, and is fitted to no case, but wasn't built blind to any. Growth counted, self-limited or not, at any temperature that the paper tried, unless one foreign solid stayed favoured. The figures are rev-vdW-DF2's. Its new cases are too few for a pass. Of 6 processes that grew the metal, it grew it in 3, but all of those are just old cases with one more dose. In 6 that grew an oxide or a nitride, it grew no metal, but nothing else either. For 7 precursors, its temperatures of decomposition were a mean 219 K from the published ones (42% of the absolute temperature; +162 K with its sign), or 120 K (23%; +40 K) if their carbon can become graphite, against 85 K for guessing their median. Many of the published ones are only upper bounds, and one is disputed. On the old cases, which are no test of the changes, it grew the metal in 19 of the 24 that did (RPBE in 4, and rev-vdW-DF2 in 2 if every adsorbate crowds every other), and wrongly in 3 of the 11 that didn't. It was off by 78 K (16%; +58 K) in 18 lowest reported temperatures of growth, against 47 K for guessing, and by 267 K (50%; +255 K) in 8 of decomposition, or 126 K (24%; +37 K) with graphite, against 86 K. Temperatures outside 50 to 650 °C count as those ends, and without graphite 9 of the 15 precursors didn't decompose below 650 °C. Most of the processes that grew the metal burn the ligands of Ru, Rh or Ir, and none confirms the model's growth from a chloride, or of a silicide or an aluminide.", "Against the tabulated enthalpies of 26 whole reactions of 12 precursors (halides, carbonyls and RuO₄), for each molecule of precursor, the mean absolute error was 1.57 eV (47% of the mean size) in rev-vdW-DF2, 1.59 (47%) in r²SCAN+rVV10, 1.94 (57%) in optB88-vdW and 1.76 (52%) in RPBE. Every one was too far uphill in every method, so the methods' spread doesn't show this error. VASP repeated three of them in all but RPBE, and was a further 0.05 to 0.36 eV uphill (2% to 13% of the error). In rev-vdW-DF2, 93 differences between them of over 0.3 eV (5.1 on average) were 15% off, and 95% had the right sign. So rev-vdW-DF2 missed our pass mark (0.5 eV and 15%). For 3 that burn two precursors' ligands, the mean absolute error was 5.53 eV (8.9% of the mean size) in rev-vdW-DF2, 4.46 (7.1%) in r²SCAN+rVV10, 5.67 (9.1%) in optB88-vdW and 4.88 (7.8%) in RPBE. So rev-vdW-DF2 missed our pass mark (the same).", "Against 15 barriers of small molecules on Ru, Rh, Ir and NiAl, derived from measurements (three are those of functionals that match molecular beams, one of them RPBE), the mean absolute error was 0.41 eV (46% of the mean size) in rev-vdW-DF2, 0.50 (55%) in r²SCAN+rVV10, 0.35 (39%) in optB88-vdW and 0.16 (18%) in RPBE. On average rev-vdW-DF2 put the 7 from the gas 0.56 eV (77%) too low, the 5 splittings on the surface 0.29 eV (31%) too low and the 3 recombinations 0.28 eV (22%) too high. In rev-vdW-DF2, 29 differences between them of over 0.2 eV (0.87 on average) were 58% off, and 86% had the right sign. So rev-vdW-DF2 missed our pass mark (0.2 eV and 25%, with differences under 50% off and 85% right in sign). RPBE met it. Trends between faces are barely tested. No measured case had a halogen, a precursor or a large ligand, or was on Mo or a silicide.", "Against 9 binding energies of H, O and small molecules on Ru, Rh and Ir, derived from measurements, the mean absolute error was 0.33 eV (29% of the mean size) in rev-vdW-DF2, 0.49 (43%) in r²SCAN+rVV10, 0.33 (29%) in optB88-vdW and 0.29 (25%) in RPBE. In rev-vdW-DF2, all of them were too strong. RPBE's error is mostly that of NH₃ and two alkanes, which it binds too weakly or not at all. In rev-vdW-DF2, 7 differences between them of over 0.2 eV (0.61 on average) were 25% off, and 100% had the right sign. So rev-vdW-DF2 missed our pass mark (0.2 eV and 25%, with differences under 50% off and 85% right in sign). Trends between faces are barely tested. No measured case had a halogen, a precursor or a large ligand, or was on Mo or a compound."], "this_network": {"fragments": 90, "steps": {"with a saddle": 165, "with no saddle on their lowest proposed path": 2, "with an estimated top": 5, "dropped, since a fragment of theirs falls apart by itself": 1}, "layers": 14}, "how_steps_are_given": "Each functional's list is the reaction energy and the barrier (electronic, in eV), and log10 of the rate constant per second at 200, 300 and 400 °C. All are for the bare face, and count from reactants that lie apart, so crowding changes them. A rate is the constant times each reactant's coverage, and a landing's is for one site at its dose's pressure. The bonds and the prefactor are rev-vdW-DF2's, and the prefactor goes with the electronic barrier at 300 °C. The lists of fastest steps rank only scissions, chosen transfers and desorption, and not additions or most other reverse steps, which may be faster.", "cycle": {"simulation": "rev-vdW-DF2's at 350 °C", "outcome": "self-limited growth", "its last cycle's balance for each Mo atom, to two figures, without traces but with side reactions, which an endless supply of gas can make huge": "Mo(CH2CHCH2)Cp(CO)2(g) + 6.5e+06 O3(g) → Mo(s) + 0.37 CH2CCH2(g) + 5.7 CO2(g) + 3.2 CO(g) + 3.6 H2(g) + 9.7e+06 O2(g) + 0.59 H2O(g)", "doubt": "For its gases to leave at 350 °C, the model's crowding has to weaken their binding: O2's by at least 1.6 eV. On a real face they may stay, or react in another way.", "route": "One closed route along that cycle's net flows, for one unit of Mo. Others run beside it, so its net reaction needn't be the balance. On balance this route takes up no H2.", "net": {"reaction": "Mo(CH2CHCH2)Cp(CO)2(g) + 16/3 O3(g) → Mo(s) + 8 CO2(g) + 2 CO(g) + 5 H2(g)", "electronic energy, and free energy at 200, 300 and 400 °C with each gas at 1 bar, in eV": {"rev-vdW-DF2": [-36.93, -42.99, -44.1, -45.21], "r²SCAN+rVV10": [-38.74, -44.8, -45.91, -47.02], "optB88-vdW": [-37.41, -43.47, -44.59, -45.7], "RPBE": [-37.79, -43.86, -44.97, -46.08]}, "agreement": "The functionals agree on the sign at 300 °C, where they differ by up to 1.81 eV, or 4% of its mean size.", "by_other_methods": {"about": "Enthalpy at 298 K, partly from measurement. The gases and the solid's free atoms are in each method, in Gaussians, with rev-vdW-DF2's vibrations. The atoms condense by their elements' measured enthalpies of sublimation (CRC Handbook, 2000), and a compound forms from its elements in rev-vdW-DF2. It has no spin–orbit coupling, whose lowering of a heavy atom would put deposition further downhill. No rate or simulation uses it. Against the tabulated enthalpies of 12 reductions of gaseous halides and oxides by H₂, the mean absolute error was 0.46 eV (20% of the mean size) in ωB97M-V, 0.55 (23%) in ωB97M(2) and 0.35 (15%) in CCSD(T). So ωB97M-V missed our pass mark (0.5 eV and 15%). On the 26 reactions by which the slabs' methods were checked, the mean absolute error was 0.72 eV (21% of the mean size) in ωB97M-V, 0.85 (25%) in ωB97M(2) and 0.32 (9.4%) in CCSD(T). On the 3 that burn ligands, the mean absolute error was 1.68 eV (2.7% of the mean size) in ωB97M-V, 1.68 (2.7%) in ωB97M(2) and 0.32 (2.1%) in CCSD(T) (on the 1 that gave a value). No scored case had Rh or Ir.", "enthalpy_at_25_°C_eV": {"CCSD(T)": -41.57, "ωB97M-V": -43.09, "ωB97M(2)": -42.43}}}, "doses": [{"dose": "Mo(CH2CHCH2)Cp(CO)2", "sum": "Mo(CH2CHCH2)Cp(CO)2(g) → Mo(s) + 2 CO(g) + 5 H2(g) + 4 C2*", "steps": [{"step": "Mo(CH2CHCH2)Cp(CO)2(g) → Mo(CH2CHCH2)Cp(CO)2*", "rev-vdW-DF2": [-5.69, 0.0, 3.7, 3.7, 3.6], "r²SCAN+rVV10": [-6.36, 0.0, 3.7, 3.7, 3.6], "optB88-vdW": [-5.18, 0.0, 3.7, 3.7, 3.6], "RPBE": [-2.35, 0.0, 3.7, 3.7, 3.6]}, {"step": "Mo(CH2CHCH2)Cp(CO)2* → MoCp(CO)2* + CH2CHCH2*", "note": "Its top is the highest of several saddles.", "rev-vdW-DF2": [-1.09, 0.64, 6.8, 7.9, 8.7], "r²SCAN+rVV10": [-1.23, 0.64, 6.7, 7.8, 8.6], "optB88-vdW": [-1.26, 0.6, 7.2, 8.2, 8.9], "RPBE": [-1.69, 0.71, 6.0, 7.3, 8.1], "bonds_at_the_saddle": "Mo–C 2.42 Å", "log10_prefactor": 13.5}, {"step": "MoCp(CO)2* → MoCp(CO)* + CO*", "rev-vdW-DF2": [-0.33, 0.22, 10.2, 10.7, 11.0], "r²SCAN+rVV10": [-0.35, 0.21, 10.3, 10.7, 11.0], "optB88-vdW": [-0.35, 0.2, 10.4, 10.8, 11.1], "RPBE": [-0.47, 0.18, 10.6, 11.0, 11.2], "bonds_at_the_saddle": "Mo–C 2.88 Å", "log10_prefactor": 12.6}, {"step": "MoCp(CO)* → Mo(Cp)* + CO*", "rev-vdW-DF2": [0.47, 0.77, 6.1, 7.2, 8.0], "r²SCAN+rVV10": [0.53, 0.83, 5.4, 6.6, 7.5], "optB88-vdW": [0.65, 0.95, 4.2, 5.6, 6.7], "RPBE": [0.91, 1.31, 0.3, 2.4, 3.9], "bonds_at_the_saddle": "Mo–C 2.83 Å", "log10_prefactor": 13.9}, {"step": "Mo(Cp)* → Mo(cyclo[CCHCHCHCH])* + H*", "rev-vdW-DF2": [-0.52, 0.48, 9.5, 10.2, 10.7], "r²SCAN+rVV10": [-0.58, 0.54, 8.8, 9.7, 10.2], "optB88-vdW": [-0.55, 0.51, 9.2, 9.9, 10.5], "RPBE": [-0.54, 0.54, 8.9, 9.7, 10.3], "bonds_at_the_saddle": "C–H 1.61 Å", "log10_prefactor": 14.4}, {"step": "Mo(cyclo[CCHCHCHCH])* → Mo* + cyclo[CCHCHCHCH]*", "rev-vdW-DF2": [0.09, 0.52, 6.5, 7.6, 8.4], "r²SCAN+rVV10": [0.08, 0.54, 6.3, 7.5, 8.3], "optB88-vdW": [-0.08, 0.36, 8.2, 9.0, 9.6], "RPBE": [-0.39, 0.11, 10.9, 11.3, 11.5], "bonds_at_the_saddle": "Mo–C 2.69 Å", "log10_prefactor": 12.2}, {"step": "cyclo[CCHCHCHCH]* → CHCHCHCHC*", "rev-vdW-DF2": [-0.5, 1.06, 3.4, 5.1, 6.3], "r²SCAN+rVV10": [-0.57, 1.11, 2.9, 4.7, 6.0], "optB88-vdW": [-0.32, 1.24, 1.4, 3.5, 4.9], "RPBE": [0.07, 1.59, -2.3, 0.4, 2.3], "bonds_at_the_saddle": "C–C 1.92 Å", "log10_prefactor": 14.4}, {"step": "CHCHCHCHC* → CHCHC* + C2H2*", "rev-vdW-DF2": [-0.55, 0.79, 5.2, 6.6, 7.6], "r²SCAN+rVV10": [-0.65, 0.81, 5.0, 6.4, 7.4], "optB88-vdW": [-0.61, 0.78, 5.3, 6.7, 7.6], "RPBE": [-0.88, 0.73, 5.9, 7.2, 8.1], "bonds_at_the_saddle": "C–C 1.94 Å", "log10_prefactor": 13.6}, {"step": "CH2CHCH2* → CH2CCH2* + H*", "rev-vdW-DF2": [-0.14, 0.88, 5.3, 6.6, 7.5], "r²SCAN+rVV10": [-0.19, 0.92, 4.9, 6.2, 7.2], "optB88-vdW": [0.03, 1.03, 3.7, 5.3, 6.4], "RPBE": [0.24, 1.26, 1.2, 3.2, 4.7], "bonds_at_the_saddle": "C–H 1.67 Å", "log10_prefactor": 14.3}, {"step": "CH2CCH2* → CH2CCH* + H*", "rev-vdW-DF2": [-0.77, 0.35, 10.4, 10.9, 11.2], "r²SCAN+rVV10": [-0.83, 0.33, 10.5, 11.0, 11.3], "optB88-vdW": [-0.81, 0.4, 9.8, 10.4, 10.8], "RPBE": [-0.81, 0.41, 9.7, 10.3, 10.8], "bonds_at_the_saddle": "C–H 1.43 Å", "log10_prefactor": 13.9}, {"step": "CH2CCH* → CHCCH* + H*", "rev-vdW-DF2": [-0.4, 0.58, 8.3, 9.2, 9.8], "r²SCAN+rVV10": [-0.52, 0.57, 8.4, 9.2, 9.8], "optB88-vdW": [-0.39, 0.63, 7.7, 8.7, 9.4], "RPBE": [-0.42, 0.58, 8.3, 9.1, 9.8], "bonds_at_the_saddle": "C–H 1.53 Å", "log10_prefactor": 14.2}, {"step": "CHCCH* → CHC* + CH*", "rev-vdW-DF2": [-0.5, 0.7, 6.3, 7.6, 8.5], "r²SCAN+rVV10": [-0.55, 0.73, 6.1, 7.4, 8.3], "optB88-vdW": [-0.45, 0.75, 5.8, 7.1, 8.1], "RPBE": [-0.39, 0.81, 5.2, 6.6, 7.7], "bonds_at_the_saddle": "C–C 2.02 Å", "log10_prefactor": 13.7}, {"step": "CHCHC* → CHC* + CH*", "rev-vdW-DF2": [-0.34, 0.89, 4.5, 6.1, 7.2], "r²SCAN+rVV10": [-0.42, 0.95, 3.9, 5.5, 6.7], "optB88-vdW": [-0.24, 1.05, 2.9, 4.7, 6.0], "RPBE": [-0.14, 1.14, 2.0, 3.9, 5.4], "bonds_at_the_saddle": "C–C 1.87 Å", "log10_prefactor": 13.9}, {"step": "C2H2* → CHC* + H*", "rev-vdW-DF2": [-0.31, 0.71, 7.3, 8.4, 9.2], "r²SCAN+rVV10": [-0.37, 0.75, 6.9, 8.1, 8.9], "optB88-vdW": [-0.28, 0.79, 6.4, 7.7, 8.6], "RPBE": [-0.19, 0.89, 5.4, 6.8, 7.9], "bonds_at_the_saddle": "C–H 1.55 Å", "log10_prefactor": 14.6}, {"step": "CHC* → C2* + H*", "times": "3", "rev-vdW-DF2": [-0.21, 0.73, 6.6, 7.7, 8.6], "r²SCAN+rVV10": [-0.31, 0.73, 6.5, 7.7, 8.5], "optB88-vdW": [-0.24, 0.76, 6.2, 7.4, 8.3], "RPBE": [-0.24, 0.77, 6.1, 7.3, 8.2], "bonds_at_the_saddle": "C–H 1.43 Å", "log10_prefactor": 14.1}, {"step": "CO* → CO(g)", "times": "2", "rev-vdW-DF2": [2.23, 2.23, -7.3, -3.2, -0.4], "r²SCAN+rVV10": [2.42, 2.42, -9.3, -4.9, -1.8], "optB88-vdW": [2.12, 2.12, -6.1, -2.3, 0.4], "RPBE": [1.59, 1.59, -0.5, 2.4, 4.4], "log10_prefactor": 16.4}, {"step": "CH* → C* + H*", "times": "2", "rev-vdW-DF2": [-0.18, 0.76, 6.0, 7.2, 8.1], "r²SCAN+rVV10": [-0.26, 0.78, 5.8, 7.1, 8.0], "optB88-vdW": [-0.19, 0.8, 5.6, 6.9, 7.9], "RPBE": [-0.2, 0.76, 6.0, 7.2, 8.1], "bonds_at_the_saddle": "C–H 1.55 Å", "log10_prefactor": 13.9}, {"step": "2 C* → C2*", "rev-vdW-DF2": [-0.3, 1.32, -0.6, 1.9, 3.6], "r²SCAN+rVV10": [-0.34, 1.4, -1.5, 1.1, 3.0], "optB88-vdW": [-0.32, 1.34, -0.8, 1.7, 3.5], "RPBE": [-0.36, 1.28, -0.1, 2.2, 3.9], "bonds_at_the_saddle": "C–C 1.97 Å", "log10_prefactor": 13.5}, {"step": "2 H* → H2*", "times": "5", "rev-vdW-DF2": [1.09, 1.13, 1.6, 3.8, 5.3], "r²SCAN+rVV10": [1.22, 1.23, 0.1, 2.6, 4.3], "optB88-vdW": [1.1, 1.15, 1.4, 3.6, 5.1], "RPBE": [1.1, 1.13, 1.5, 3.7, 5.2], "bonds_at_the_saddle": "H–H 1.11 Å", "log10_prefactor": 13.7}, {"step": "H2* → H2(g)", "times": "5", "rev-vdW-DF2": [0.44, 0.44, 10.3, 11.0, 11.5], "r²SCAN+rVV10": [0.57, 0.57, 8.9, 9.9, 10.5], "optB88-vdW": [0.41, 0.41, 10.6, 11.3, 11.8], "RPBE": [0.27, 0.27, 12.1, 12.5, 12.8], "log10_prefactor": 14.9}, {"step": "Mo* → Mo(s)", "reaction_energy_eV": {"rev-vdW-DF2": -0.52, "r²SCAN+rVV10": -0.58, "optB88-vdW": -0.5, "RPBE": -0.5}}]}, {"dose": "O3", "sum": "16/3 O3(g) + 4 C2* → 8 CO2(g)", "steps": [{"step": "O3(g) → 3 O*", "times": "16/3", "note": "No minimum was found for O3*, whose pieces stand for it.", "rev-vdW-DF2": [-14.05, 0.0, 5.1, 5.0, 5.0], "r²SCAN+rVV10": [-15.09, 0.0, 5.1, 5.0, 5.0], "optB88-vdW": [-14.18, 0.0, 5.1, 5.0, 5.0], "RPBE": [-12.84, 0.0, 5.1, 5.0, 5.0]}, {"step": "C2* + O* → CCO*", "times": "4", "rev-vdW-DF2": [1.62, 1.89, -7.2, -3.7, -1.3], "r²SCAN+rVV10": [1.78, 2.08, -9.2, -5.4, -2.7], "optB88-vdW": [1.64, 1.9, -7.4, -3.8, -1.4], "RPBE": [1.56, 1.85, -6.9, -3.4, -1.0], "bonds_at_the_saddle": "C–O 1.71 Å", "log10_prefactor": 12.9}, {"step": "CCO* → CO* + C*", "times": "4", "rev-vdW-DF2": [0.04, 0.85, 4.3, 5.8, 6.9], "r²SCAN+rVV10": [0.06, 0.98, 2.9, 4.7, 6.0], "optB88-vdW": [0.04, 0.85, 4.3, 5.8, 6.9], "RPBE": [0.0, 0.85, 4.3, 5.9, 6.9], "bonds_at_the_saddle": "C–C 1.98 Å", "log10_prefactor": 13.3}, {"step": "C* + O* → CO*", "times": "4", "rev-vdW-DF2": [1.35, 1.9, -6.9, -3.4, -0.9], "r²SCAN+rVV10": [1.5, 2.06, -8.6, -4.8, -2.1], "optB88-vdW": [1.36, 1.9, -6.9, -3.4, -0.9], "RPBE": [1.21, 1.83, -6.2, -2.8, -0.4], "bonds_at_the_saddle": "C–O 1.81 Å", "log10_prefactor": 13.3}, {"step": "CO* + O* → CO2*", "times": "8", "rev-vdW-DF2": [1.21, 1.62, -5.1, -2.0, 0.1], "r²SCAN+rVV10": [1.28, 1.73, -6.2, -3.0, -0.7], "optB88-vdW": [1.2, 1.6, -4.9, -1.9, 0.2], "RPBE": [1.24, 1.69, -5.8, -2.6, -0.4], "bonds_at_the_saddle": "C–O 1.65 Å", "log10_prefactor": 12.2}, {"step": "CO2* → CO2(g)", "times": "8", "rev-vdW-DF2": [2.07, 2.07, -5.6, -1.8, 0.9], "r²SCAN+rVV10": [2.34, 2.34, -8.4, -4.1, -1.1], "optB88-vdW": [2.05, 2.05, -5.3, -1.5, 1.1], "RPBE": [1.08, 1.08, 5.0, 7.0, 8.3], "log10_prefactor": 16.5}]}]}, "competing_reactions": {"fastest_steps_of_each_reactant_and_ligand": {"Mo(CH2CHCH2)Cp(CO)2*": [{"step": "Mo(CH2CHCH2)Cp(CO)2* → Mo(CH2CHCH2)Cp(CO)* + CO*", "rev-vdW-DF2": [-0.7, 0.5, 8.3, 9.2, 9.9], "r²SCAN+rVV10": [-0.9, 0.5, 8.2, 9.1, 9.8], "optB88-vdW": [-0.75, 0.46, 8.7, 9.5, 10.1], "RPBE": [-1.03, 0.37, 9.6, 10.3, 10.8], "bonds_at_the_saddle": "Mo–C 3.07 Å", "log10_prefactor": 13.6}, {"step": "Mo(CH2CHCH2)Cp(CO)2* → Mo(CH2CHCH2)(CO)2* + (Cp)*", "rev-vdW-DF2": [-1.44, 0.53, 8.3, 9.2, 9.8], "r²SCAN+rVV10": [-1.68, 0.59, 7.6, 8.6, 9.3], "optB88-vdW": [-1.57, 0.51, 8.4, 9.3, 9.9], "RPBE": [-2.06, 0.44, 9.2, 9.9, 10.5], "bonds_at_the_saddle": "Mo–C 3.49 Å", "log10_prefactor": 13.8}, {"step": "Mo(CH2CHCH2)Cp(CO)2* → MoCp(CO)2* + CH2CHCH2*", "values": "as above"}, {"step": "Mo(CH2CHCH2)Cp(CO)2* → Mo(CH2CHCH2)Cp(CO)2(g)", "rev-vdW-DF2": [5.69, 5.69, -42.1, -31.1, -23.4], "r²SCAN+rVV10": [6.36, 6.36, -49.2, -37.0, -28.5], "optB88-vdW": [5.18, 5.18, -36.7, -26.6, -19.6], "RPBE": [2.35, 2.35, -6.6, -1.8, 1.5], "log10_prefactor": 18.9}], "H2*": [{"step": "H2* → 2 H*", "rev-vdW-DF2": [-1.09, 0.04, 13.0, 13.1, 13.1], "r²SCAN+rVV10": [-1.22, 0.01, 13.0, 13.1, 13.1], "optB88-vdW": [-1.1, 0.05, 13.0, 13.1, 13.1], "RPBE": [-1.1, 0.03, 13.0, 13.1, 13.1], "bonds_at_the_saddle": "H–H 1.11 Å", "log10_prefactor": 13.4}, {"step": "H2* → H2(g)", "values": "as above"}], "CH2CHCH2*": [{"step": "CH2CHCH2* → CH2CCH2* + H*", "values": "as above"}, {"step": "CH2CHCH2* + O* → CH2CCH2* + OH*", "rev-vdW-DF2": [0.64, 1.6, -2.7, 0.0, 1.8], "r²SCAN+rVV10": [0.66, 1.71, -3.9, -1.0, 1.0], "optB88-vdW": [0.81, 1.74, -4.2, -1.3, 0.8], "RPBE": [0.91, 1.84, -5.3, -2.1, 0.1], "bonds_at_the_saddle": "C–H 1.55 Å, H–O 1.24 Å", "log10_prefactor": 14.0}], "(Cp)*": [{"step": "(Cp)* → cyclo[CCHCHCHCH]* + H*", "rev-vdW-DF2": [-0.28, 0.66, 6.9, 8.0, 8.7], "r²SCAN+rVV10": [-0.35, 0.7, 6.6, 7.7, 8.4], "optB88-vdW": [-0.29, 0.69, 6.7, 7.7, 8.5], "RPBE": [-0.28, 0.68, 6.7, 7.8, 8.6], "bonds_at_the_saddle": "C–H 1.63 Å", "log10_prefactor": 13.8}, {"step": "(Cp)* + O* → cyclo[CCHCHCHCH]* + OH*", "rev-vdW-DF2": [0.5, 1.18, 1.3, 3.3, 4.7], "r²SCAN+rVV10": [0.5, 1.25, 0.5, 2.7, 4.2], "optB88-vdW": [0.49, 1.21, 0.9, 3.0, 4.5], "RPBE": [0.38, 1.09, 2.3, 4.1, 5.4], "bonds_at_the_saddle": "C–H 1.55 Å, H–O 1.20 Å", "log10_prefactor": 13.7}], "CO*": [{"step": "CO* → C* + O*", "rev-vdW-DF2": [-1.35, 0.55, 7.0, 7.9, 8.6], "r²SCAN+rVV10": [-1.5, 0.56, 6.8, 7.8, 8.5], "optB88-vdW": [-1.36, 0.54, 7.1, 8.0, 8.7], "RPBE": [-1.21, 0.62, 6.2, 7.3, 8.1], "bonds_at_the_saddle": "C–O 1.81 Å", "log10_prefactor": 12.8}, {"step": "CO* → CO(g)", "values": "as above"}]}, "the_precursor_alone": {"about": "One dose and purge of the precursor on the clean face at 400 °C, in rev-vdW-DF2's simulation.", "gases_given_off_less_taken_up_per_nm2": {"H2(g)": 5.9, "CO(g)": 2.3, "Mo(CH2CHCH2)Cp(CO)2(g)": -1.4, "CH2CCH2(g)": 0.49}, "left_on_each_nm2": {"C*": 4.4, "C2*": 2.9, "O*": 0.51}, "one_of_its_routes": "Mo(CH2CHCH2)Cp(CO)2(g) → Mo(s) + CH2CCH2(g) + 2 CO(g) + 3 H2(g) + 2 C2* + C*", "steps": [{"step": "Mo(CH2CHCH2)Cp(CO)2(g) → Mo(CH2CHCH2)Cp(CO)2*", "values": "as above"}, {"step": "Mo(CH2CHCH2)Cp(CO)2* → Mo(CH2CHCH2)(CO)2* + (Cp)*", "values": "as above"}, {"step": "Mo(CH2CHCH2)(CO)2* → Mo(CH2CHCH2)(CO)* + CO*", "rev-vdW-DF2": [-0.01, 0.52, 7.4, 8.3, 8.9], "r²SCAN+rVV10": [0.0, 0.53, 7.2, 8.2, 8.8], "optB88-vdW": [-0.02, 0.57, 6.8, 7.8, 8.5], "RPBE": [-0.06, 0.6, 6.5, 7.5, 8.3], "bonds_at_the_saddle": "Mo–C 3.05 Å", "log10_prefactor": 12.8}, {"step": "Mo(CH2CHCH2)(CO)* → Mo(CO)* + CH2CHCH2*", "rev-vdW-DF2": [0.13, 0.57, 6.6, 7.6, 8.4], "r²SCAN+rVV10": [0.14, 0.59, 6.4, 7.5, 8.2], "optB88-vdW": [0.14, 0.64, 5.8, 7.0, 7.8], "RPBE": [0.15, 0.75, 4.7, 6.1, 7.0], "bonds_at_the_saddle": "Mo–C 3.17 Å", "log10_prefactor": 12.6}, {"step": "(Cp)* → cyclo[CCHCHCHCH]* + H*", "values": "as above"}, {"step": "cyclo[CCHCHCHCH]* → CHCHCHCHC*", "values": "as above"}, {"step": "CHCHCHCHC* → CHCHC* + C2H2*", "values": "as above"}, {"step": "CH2CHCH2* → CH2CCH2* + H*", "values": "as above"}, {"step": "CH2CCH2* → CH2CCH2(g)", "rev-vdW-DF2": [3.04, 3.04, -15.0, -9.3, -5.3], "r²SCAN+rVV10": [3.38, 3.38, -18.5, -12.2, -7.8], "optB88-vdW": [2.8, 2.8, -12.4, -7.1, -3.5], "RPBE": [1.86, 1.86, -2.4, 1.1, 3.6], "log10_prefactor": 17.5}, {"step": "CHCHC* → CHC* + CH*", "values": "as above"}, {"step": "Mo(CO)* → Mo* + CO*", "rev-vdW-DF2": [0.22, 0.49, 8.0, 9.0, 9.7], "r²SCAN+rVV10": [0.35, 0.66, 6.2, 7.5, 8.4], "optB88-vdW": [0.16, 0.35, 9.5, 10.2, 10.7], "RPBE": [0.07, 0.07, 12.4, 12.6, 12.8], "bonds_at_the_saddle": "Mo–C 2.79 Å", "log10_prefactor": 13.3}, {"step": "C2H2* → CHC* + H*", "values": "as above"}, {"step": "CHC* → C2* + H*", "times": "2", "values": "as above"}, {"step": "CO* → CO(g)", "times": "2", "values": "as above"}, {"step": "CH* → C* + H*", "values": "as above"}, {"step": "2 H* → H2*", "times": "3", "values": "as above"}, {"step": "H2* → H2(g)", "times": "3", "values": "as above"}, {"step": "Mo* → Mo(s)", "values": "as above"}]}, "by_thermodynamics": {"about": "Each reactant's most favourable overall reaction by itself or with the film, whatever its rate, among the calculated solids and this network's gases, by rev-vdW-DF2's free energy at 300 °C.", "Mo(CH2CHCH2)Cp(CO)2": {"reaction": "20 Mo(s) + Mo(CH2CHCH2)Cp(CO)2(g) → 10 Mo2C(s) + MoO2(s) + 5 H2(g)", "electronic energy, and free energy at 200, 300 and 400 °C with each gas at 1 bar, in eV": {"rev-vdW-DF2": [-9.21, -12.23, -12.58, -12.96], "r²SCAN+rVV10": [-8.45, -11.48, -11.83, -12.21], "optB88-vdW": [-8.87, -11.89, -12.24, -12.62], "RPBE": [-5.31, -8.34, -8.69, -9.06]}, "agreement": "The functionals agree on the sign at 300 °C, where they differ by up to 3.89 eV, or 34% of its mean size."}, "O3": {"reaction": "3/2 Mo(s) + O3(g) → 3/2 MoO2(s)", "electronic energy, and free energy at 200, 300 and 400 °C with each gas at 1 bar, in eV": {"rev-vdW-DF2": [-10.72, -9.65, -9.43, -9.23], "r²SCAN+rVV10": [-11.53, -10.45, -10.24, -10.03], "optB88-vdW": [-11.21, -10.13, -9.92, -9.71], "RPBE": [-9.26, -8.18, -7.97, -7.76]}, "agreement": "The functionals agree on the sign at 300 °C, where they differ by up to 2.27 eV, or 24% of its mean size."}, "H2": "none"}, "decomposition_in_the_gas": {"method": "Single points in Gaussian bases in our DFT code, on PBE0-D3(BJ) structures, for the single steps that a search with the learned potential OrbMol-v2 found likeliest. Saddles have transition-state theory's rates, and bonds that break without one a ceiling, from rejoining at every collision. The rates are for 10 Pa of the vapour in 100 Pa of N2, and are forward ones alone, so less is lost where the products rejoin. Surfaces, chains and routes of several steps aren't counted, and can be far faster. Against 5 measured rates of silanes' and aluminium alkyls' eliminations at high pressure, the rates were off by a mean factor of 18.1 in ωB97M-V, 19.8 in PBE0-D3(BJ) and 86.0 in r²SCAN-D4. As free-energy barriers, in ωB97M-V, 8 differences between them of over 0.2 eV (0.68 on average) were 29% off, and 100% had the right sign. So ωB97M-V missed our pass mark (tenfold, with differences under 50% off and 85% right in sign). No transition metal's rate was checked, nor the slowing at low pressure. These rates aren't in the simulation.", "Mo(CH2CHCH2)Cp(CO)2": {"fastest_at_400_°C": "Mo(CH2CHCH2)Cp(CO)2 → Mo(CH2CHCH2)Cp(CO) + CO", "log10 of a ceiling on the calculated channels' forward rate per second at 200, 300 and 400 °C": {"ωB97M-V": [-2.1, 1.5, 4.0], "PBE0-D3(BJ)": [-6.0, -1.7, 1.3], "r²SCAN-D4": [-6.8, -2.4, 0.7], "ωB97M(2)": [-4.1, -0.2, 2.6], "CCSD(T)": [-3.4, 0.4, 3.1]}}, "O3": {"fastest_at_400_°C": "O3 → O2 + O", "log10 of a ceiling on the calculated channels' forward rate per second at 200, 300 and 400 °C": {"ωB97M-V": [0.5, 1.8, 2.7], "PBE0-D3(BJ)": [0.5, 1.8, 2.7], "r²SCAN-D4": [-1.4, 0.2, 1.4], "ωB97M(2)": [0.3, 1.6, 2.5], "CCSD(T)": [-1.6, 0.1, 1.3]}}, "H2": {"fastest_at_400_°C": "H2 → 2 H", "log10 of a ceiling on the calculated channels' forward rate per second at 200, 300 and 400 °C": {"ωB97M-V": [-39.8, -31.6, -25.8], "PBE0-D3(BJ)": [-38.0, -30.1, -24.5], "r²SCAN-D4": [-39.4, -31.3, -25.6], "ωB97M(2)": [-39.8, -31.6, -25.8], "CCSD(T)": [-40.2, -31.9, -26.1]}}}}, "simulated_growth": {"about": "Simulated every 25 °C. Growth is the metal's atoms a nm² in the last cycle, and counts from 0.15. It's unlimited, as in chemical vapour deposition, if it's over 30 or if a dose of the precursor by itself still deposits over a quarter as much after 200 to 1,900 s of it, on the shared steps, which lack any traps or routes that this cycle's add. That deposit may then still be changing, by tenfold or more. What one reactant deposits otherwise is named at about that share, and etching is a net loss of the metal. Such rates assume an endless supply of gas. Self-limited growth needn't be saturated, since the cycle may clear the residues that stop a reactant by itself. A window is where growth is self-limited, the metal's share of the deposit is within 9 at.% of the film's, the precursor doesn't go on depositing with its residues, and no foreign solid is named. One is named only if it's favoured at the end of every dose (in unlimited growth, of the precursor's), among the elements and the incomplete set of compounds, nearly all binary, that were calculated. The face also has to hold over one atom a nm² of each of its foreign elements, even if only in whole ligands, so a solid may be favoured within a window too. Of several, the one that gains most for each of its atoms is named, though another may be more stable. Where the cycles swing, and no solid passes that test in all of them, one that passes it in over half of them is named. All four functionals put every checked deposition from a halide, a carbonyl or RuO4 too far uphill, by about half of its enthalpy's mean size, so a lack of growth, or etching, may be false even where they agree.", "doubt": "In the model all sites are alike, and each fragment and top has the best place that was found, so on this face every site can act as the step's edge, and the terraces have no paths of their own. As the precursor lands, a ligand already lets go of much of its hold on the metal, so its binding includes that, and its first barriers aren't those of the whole molecule. Whether a search finds such a form is partly chance, and can make similar precursors' binding differ by over 2 eV. The precursor's carbon has no sink in the model's main runs, so any that stays shuts the face, and limits the growth by assumption. A lack of deposition by the precursor alone, or a window's upper end, is therefore no sign that it's stable. In the other limit, if its carbon can also become graphite with no barrier, which may be too easy, the precursor alone first goes on depositing at 150 °C in rev-vdW-DF2. Only bare C atoms and chains become graphite, so any other fragments can jam the face, and delay that by over 100 K. MoO3 leaves as fast as its vapour pressure in the model allows at 300 to 375 °C in RPBE. That rate is an upper bound, and the pressure can be several powers of ten off, so any etching, onset or end of growth there is unsure. At 125 to 150 °C in r²SCAN+rVV10 the cycles don't settle, but swing, and their mean is given. Such swings need the model's uniform layer, and may not be real. Up to 400 °C the film is etched as MoO3 in only some functionals (350 to 400 °C in RPBE), so that may be their error. At 350 °C that gas's vapour pressure is about 1e-16 Pa in rev-vdW-DF2, 1e-20 Pa in r²SCAN+rVV10, 1e-17 Pa in optB88-vdW and 1e-5 Pa in RPBE. Near or below the simulated amounts of C* and O*, DFT's layers rebuild the face or react, so their saturation is unsure, and a real face may go on reacting. Whether rev-vdW-DF2 has a window rests on which adsorbates are assumed to crowd each other.", "rev-vdW-DF2": {"outcomes": {"50 to 100 °C": "no growth of Mo, with solid MoO2 favoured", "125 to 275 °C": "self-limited growth, with solid MoO2 favoured", "300 to 650 °C": "self-limited growth"}, "°C": [100, 150, 200, 300, 350, 400], "Mo in a cycle": [0, 3.2, 2.6, 2.6, 2.4, 2.4], "Mo from the precursor alone, with no sink for its carbon": [0, 0, 0, 0, 0, 0, 0], "Mo from the precursor alone, if its residues can form solids, and its carbon graphite, with no barrier": [0, 0.82, 0.11, 0.025, 0.89], "still_changing_in_the_last_cycle": "50 °C", "C left in broken ligands by its first dose": [6.2, 15, 14, 13, 11, 10, 10], "at_100_°C_where_the_cycles_give_no_growth": {"left_on_each_nm2": {"O*": 22, "H*": 10, "MoO(CH2CHCH2)*": 0.064}}}, "r²SCAN+rVV10": {"outcomes": {"50 to 125 °C": "no growth of Mo, with solid MoO2 favoured", "150 to 325 °C": "self-limited growth, with solid MoO2 favoured", "350 to 650 °C": "self-limited growth"}, "°C": [100, 150, 200, 300, 350, 400], "Mo in a cycle": [0.058, 3.1, 2.6, 2.4, 2.8, 2.6], "Mo from the precursor alone, with no sink for its carbon": [0.017, 0, 0, 0, 0, 0, 0], "Mo from the precursor alone, if its residues can form solids, and its carbon graphite, with no barrier": [0.0068, 1.8, 1.7, 0.14, 0.12], "where_the_layer_swings_from_cycle_to_cycle_so_that_the_last_ones'_mean_is_given": "125 to 150 °C", "C left in broken ligands by its first dose": [12, 14, 14, 12, 11, 11], "at_125_°C_where_the_cycles_give_no_growth": {"left_on_each_nm2": {"O*": 22, "H*": 11, "CCO*": 1.8, "MoO(Cp)*": 1.4}}}, "optB88-vdW": {"outcomes": {"50 to 125 °C": "no growth of Mo, with solid MoO2 favoured", "150 to 225 °C": "self-limited growth, with solid MoO2 favoured", "250 to 275 °C": "no growth of Mo, with solid MoO2 favoured", "300 to 650 °C": "self-limited growth"}, "°C": [100, 150, 200, 300, 350, 400], "Mo in a cycle": [0, 1.7, 0, 2.8, 2.5, 2.8], "Mo from the precursor alone, with no sink for its carbon": [0.0083, 0, 0, 0, 0, 0, 0], "Mo from the precursor alone, if its residues can form solids, and its carbon graphite, with no barrier": [0.01, 0.49, 0.028, 0.024, 0.79], "still_changing_in_the_last_cycle": "175 to 225 °C", "earlier_cycles_that_did_grow_where_the_last_doesn't,_if_ten_or_more": {"250 °C": 50, "275 °C": 23}, "C left in broken ligands by its first dose": [15, 15, 12, 11, 10, 9.9], "at_125_°C_where_the_cycles_give_no_growth": {"left_on_each_nm2": {"O*": 22, "H*": 8.1, "MoO(CH2CHCH2)*": 0.075}}}, "RPBE": {"outcomes": {"50 to 225 °C": "no growth of Mo, with solid Mo4O11 favoured", "250 to 325 °C": "self-limited growth", "350 to 650 °C": "etching"}, "°C": [100, 150, 200, 300, 350, 400], "Mo in a cycle": [0, 0, 0, 1.6, -1.3, -1.3], "Mo from the precursor alone, with no sink for its carbon": [0, 0, 0, 0, 0.012, 0, 0], "Mo from the precursor alone, if its residues can form solids, and its carbon graphite, with no barrier": [0, 0, 0, 18, 15], "earlier_cycles_that_did_grow_where_the_last_doesn't,_if_ten_or_more": {"100 °C": 17, "125 °C": 32, "150 °C": 55, "175 °C": 43, "200 °C": 43, "225 °C": 51}, "C left in broken ligands by its first dose": [7.1, 9.0, 8.7], "at_225_°C_where_the_cycles_give_no_growth": {"most_limiting_step": "The face is still slowly filling with O, of which the doses remove less than they bring."}}, "rev-vdW-DF2, if every adsorbate crowds every other": {"50 to 75 °C": "no growth of Mo, with solid MoO2 favoured", "100 to 250 °C": "no growth of Mo, with solid C favoured", "275 to 650 °C": "no growth of Mo, with solid MoO2 favoured"}}, "one_simulated_cycle": {"about": "Cycle 4 of rev-vdW-DF2's simulation at 350 °C, on each nm². Only the largest amounts are given.", "doses": [{"dose": "Mo(CH2CHCH2)Cp(CO)2", "gases_given_off_less_taken_up": {"H2(g)": 9.9, "CO(g)": 7.4, "Mo(CH2CHCH2)Cp(CO)2(g)": -2.4, "CO2(g)": 2.2, "CH2CCH2(g)": 0.88, "CH3CHCH2(g)": 0.022}, "left_after_its_purge": {"O*": 12, "C2*": 3.9, "C*": 3.5, "MoO2*": 0.29}}, {"dose": "O3", "gases_given_off_less_taken_up": {"O2(g)": 23000000, "O3(g)": -15000000, "CO2(g)": 11, "CO(g)": 0.022}, "left_after_its_purge": {"O*": 20, "MoO3*": 0.29}}, {"dose": "H2", "gases_given_off_less_taken_up": {"H2(g)": -1.4, "H2O(g)": 1.4}, "left_after_its_purge": {"O*": 19, "MoO3*": 0.27}}]}, "simulated_window_up_to_400_°C": {"rev-vdW-DF2": "300 to 400 °C", "r²SCAN+rVV10": "350 to 400 °C", "optB88-vdW": "300 to 400 °C", "rev-vdW-DF2, if every adsorbate crowds every other": "none", "what the precursor's own deposition leaves of each window if its carbon can also become graphite with no barrier": {"rev-vdW-DF2": "300 to 375 °C", "r²SCAN+rVV10": "350 to 400 °C", "optB88-vdW": "300 to 375 °C"}, "caveat": "Within rev-vdW-DF2's window, a long dose of the precursor by itself favours solid C. It might go on decomposing on that solid, which the model can't show, so a real window may end far lower.", "solids_within_a_cycle": "At 350 °C rev-vdW-DF2 favours solid C after Mo(CH2CHCH2)Cp(CO)2, by 0.58 eV an atom; and MoO2 after O3, by 1.69 eV an atom; and MoO2 after H2, by 0.41 eV an atom. The model keeps such atoms on top, for another dose to remove, so a real film may be less pure, or that solid.", "self-limited growth, without the window's other conditions": {"rev-vdW-DF2": "125 to 400 °C", "r²SCAN+rVV10": "150 to 400 °C", "optB88-vdW": "150 to 225 and 300 to 400 °C"}}}